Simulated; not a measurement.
{"formula": "NiAuGa", "space_group": "C2/m", "property": "optical response and colour of a metal", "method": {"name": "r²SCAN", "program": "dft", "known_error": "In our tests on 21 metals, its reflectance near 633 nm missed the measured one by 4 percentage points in the median, but by 19 to 28 in copper, TiN and AuAl₂, and in an earlier test by 38 in VN."}, "notes": ["The spectrum is that of independent particles, without local fields or spin–orbit coupling. The free electrons' damping isn't calculated, but taken as 0.1 eV. The transitions between bands are smeared by 0.1 eV, and their lifetimes, which would smooth peaks and dips, are left out.", "A reflectance is a flat surface's at normal incidence, and the colour is that of its mirror reflection in daylight. They and ε are means over polarisations. The film is free-standing and has that mean ε, and the sunlight is AM1.5G. The sphere is far smaller than the wavelength, and a value for a range is a mean over photon energy. The dip is the lowest clear local minimum from 390 to 750 nm, and its place is only rough.", "r²SCAN puts the filled d bands of Au too high, so any transitions from them begin too low, in a true metal by some tenths of an eV.", "The lowest plasmon is taken as the first energy at which ε₁ rises through zero with an ε₂ under 2, or under 5 if that zero is sharp. The strongest peak of energy loss can lie far higher. Over 8 eV ε₁ often grazes zero, so the plasmon can be many eV wide, and another zero could have counted. Its energy hasn't been tested against measurement."], "values": {"unscreened_plasma_energy_of_free_electrons_eV": 4.63, "least_unscreened_plasma_energy_over_polarisations_eV": 4.36, "polarisation_of_plasmon_and_onset": "none, as they are those of the mean ε", "lowest_plasmon_eV": 13.18, "interband_onset_eV": null, "reflectance_percent": {"450 nm": 49, "550 nm": 59, "633 nm": 65, "650 nm": 66}, "permittivity_at_633_nm": {"ε1": -10, "ε2": 18}, "dip_in_reflectance": {"wavelength_nm": 440, "reflectance_percent": 48}, "interband_ε2": {"0.5 eV": 88, "0.75 eV": 52, "1 eV": 40, "1.25 eV": 46, "1.5 eV": 38, "2 eV": 17, "3 eV": 15, "5 eV": 6.5}, "plasmonic_quality_−ε1/ε2_at_633_nm": 0.56, "colour_CIELAB": {"L*": 81, "a*": 2, "b*": 9, "C*": 9}, "sunlight_absorbed_by_an_opaque_piece_percent": 35, "daylight_through_a_10_nm_film_percent": 27, "width_of_hyperbolic_range_eV": 0.0, "absorption_of_a_small_sphere_in_water_um2_per_um3": {"400 to 700 nm": 17, "700 to 1350 nm": 3.6}, "mean_interband_ε2_from_800_to_2500_nm": 50}, "structure": {"cell": {"a": 5.318, "b": 5.34, "c": 6.151, "beta": 95.45}, "sites": [["Ni", "4g", 0, 0.2486, 0], ["Au", "4i", 0.2854, 0, 0.3346], ["Ga", "4i", 0.2224, 0, 0.7487]], "relaxed_in": "r²SCAN", "starting_structure": "a calculated one from the Alexandria database"}, "ground_state": {"method": "r²SCAN", "program": "dft", "energy_above_hull_meV_per_atom": 51, "magnetic_order": "none"}, "notes_on_the_results": {"notes": ["The free electrons' plasma energy is 4.63 eV (4.8 at 30° from c, 4.7 along b and 4.4 at 36° from a). The mean ε₁ first rises through zero at 11.32 eV, but with an ε₂ of 2.2 that is too damped to count as a plasmon. With such a loss a zero counts only if its width is under a fifth of its energy, and this one's width is more than that energy. The lowest zero that is sharp, or has little loss, is the plasmon at 13.18 eV.", "The mean ε₂ of the transitions between bands is already over 1 at 0.3 eV, the lowest energy that is looked at, so no onset is given. A clear window, in which it stays under 1 just above the plasmon, is looked for only where the plasmon lies under 5 eV.", "At 633 nm, depending on the polarisation, the reflectance runs from 59 to 68%, a contrast of 8 points by the unrounded values.", "The absorption of a small sphere of it in water has no strong, clear peak between 0.5 and 5 eV, but rises to 77 μm² per μm³ by 5 eV. The sphere's plasmon needs ε₁ near −3.5 and a small ε₂.", "From 0.68 eV to 1.29 eV, ε₁ is negative for one polarisation and positive for another, and that is the widest of several such stretches. But to count as hyperbolic it has to be larger in size than ε₂ in both, and no such range is 0.05 eV wide. Within that stretch it comes nearest at 1.00 eV, where ε is −38 + 38i at 36° from c and 28 + 42i at 41° from a."]}, "run_times": {"this_property": ["r²SCAN single point with independent-particle optics (6 atoms, 720 k-points, 180-point k-mesh for the optics, 90 bands, k·p interpolation between the k-points): 95 s on 4 vCPUs (AMD EPYC)."]}}